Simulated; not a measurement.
{"material": "amorphous Sb₃₄Te₃₆S₃₀", "family": "selector and phase-change alloys", "design": {"base": "Sb", "second": "S", "second_percent": 30, "third": "Te", "third_percent": 36, "fourth": null, "fourth_percent": 0}, "nominal_atomic_percent": {"S": 30.0, "Sb": 34.0, "Te": 36.0}, "method": "One cell of this glass, which learned potentials quenched from the melt and DFT then relaxed. One cell's values scatter about the glass's. The melts were cooled under a load, which was chosen to bring six trial glasses near their measured densities. So fast a quench leaves more disorder than a real glass has, and the composition may really crystallise or unmix. VASP then calculated the cells in r²SCAN+rVV10 at one k-point, without spin. A cell counts as relaxed if no force is over 0.15 eV/Å. A learned potential proposes how the ions follow a strain or a field, and directions in which it slides are pinned. That can leave one cell's modulus a fifth too high. The moduli are Voigt's averages, an upper bound. Neighbours are counted within 0.4 Å of the sum of their covalent radii but not across four-membered rings, and their means are over the atoms. The mean bond length averages each kind of bond's median. The formation energy is from the elements' crystals and molecules, whose runs had their own cutoff and k-meshes, with no correction. The electrons' responses are plain r²SCAN's. The spectrum is of independent electrons on a finer mesh, with the empty bands raised by HSE06's shift. Tauc's line is fitted where α is 100,000 to 400,000 per cm. The index is at 1550 nm, from that spectrum alone. The index leaves out the defects' absorption, below the Tauc gap or under 0.25 eV in r²SCAN. A nearly gapless cell's index can be a fifth from the others'.", "check_against_measurements": {"summary": "Against measurements on chalcogenide films and glasses, this method's mean error, and its root-mean-square error in a change, were: density 3% low and 4% (32 cases, and 1 with no value); Young's modulus 14% low and 20% (32 cases); index 7% high and 11% (18 cases); dielectric constant κ 4% high and 24% (8 cases, and 2 with no value); Tauc gap 22% low and 29% (27 cases). Over amorphous materials of all sorts, they were 1% high and 2% for 50 bond lengths, and 1% high and 13% for 53 coordination numbers. Between like materials the Tauc gap did no better than predicting no change. There were too few cases to judge dielectric constant κ. No formation energy or thermal conductivity was compared.", "properties": {"density": {"bar": "met", "least_change_taken_as_resolved": "10%"}, "Young's modulus": {"bar": "missed, with an error in a change of 20%, against a bar of 13% and 44% for predicting no change", "least_change_taken_as_resolved": "22%"}, "refractive index": {"bar": "missed, with an error in a change of 11%, against a bar of 3.5% and 22% for predicting no change", "least_change_taken_as_resolved": "13%"}, "mean bond length": {"bar": "missed, with an error in a change of 2.7% among films, against a bar of 2% and 22% for predicting no change", "least_change_taken_as_resolved": "4%"}, "mean coordination number": {"bar": "missed, with an error in a change of 13% (15% among films), against a bar of 10% and 69% for predicting no change", "least_change_taken_as_resolved": "17%"}}, "failed": {"Tauc gap, between like materials": "an error in a change of 29%, against a bar of 9% and 24% for predicting no change"}}, "atoms_in_the_cell": {"S": 30, "Sb": 34, "Te": 36}, "density_g_per_cm3": 5.079, "youngs_modulus_gpa": 19.1, "mean_coordination": 2.38, "mean_bond_length_angstrom": 2.683, "formation_energy_ev_per_atom": -0.09, "static_dielectric_constant": 30.249, "refractive_index": 3.763, "tauc_gap_ev": 0.937, "bulk_modulus_gpa": 15.326, "shear_modulus_gpa": 7.39, "electronic_dielectric_constant": 12.879, "hse06_gap_between_levels_at_gamma_ev": 1.258, "failures": [], "structure_from_the_learned_potential": {"cubic_cell_side_angstrom": 14.491, "positions_angstrom": {"S": [[1.411, 6.431, 4.712], [5.323, 8.508, 14.292], [2.211, 7.455, 1.079], [9.814, 9.24, 2.455], [7.447, 6.387, 1.817], [7.967, 3.41, 4.086], [10.571, 12.026, 9.267], [14.413, 8.718, 7.783], [12.254, 7.799, 4.565], [7.891, 6.368, 12.802], [4.948, 1.253, 4.426], [13.983, 2.2, 11.415], [5.177, 0.772, 8.065], [6.364, 4.042, 9.691], [3.003, 2.555, 10.241], [3.399, 12.599, 6.61], [2.385, 0.353, 13.418], [0.571, 10.833, 4.854], [4.807, 7.45, 3.388], [8.136, 14.289, 4.845], [13.042, 13.096, 11.638], [6.573, 11.666, 0.189], [8.712, 2.949, 12.255], [8.694, 8.447, 5.551], [3.524, 11.39, 13.408], [14.151, 4.481, 14.358], [3.29, 9.129, 6.721], [4.217, 13.333, 1.813], [0.546, 5.43, 10.824], [6.22, 10.794, 3.476]], "Sb": [[1.579, 3.916, 4.271], [5.651, 3.088, 2.911], [1.583, 3.491, 12.113], [11.298, 0.321, 12.046], [7.897, 12.881, 9.967], [2.359, 12.377, 4.164], [13.149, 5.396, 6.278], [12.87, 11.352, 9.922], [4.571, 6.505, 1.153], [6.742, 12.984, 2.34], [5.043, 9.935, 8.823], [10.005, 13.768, 6.416], [1.171, 12.281, 13.216], [12.744, 13.561, 3.273], [4.659, 13.645, 13.748], [9.891, 7.16, 3.822], [2.932, 0.464, 7.113], [8.856, 10.672, 4.181], [1.575, 0.472, 1.441], [2.022, 7.538, 8.119], [13.388, 6.366, 12.935], [7.884, 4.342, 14.253], [7.826, 8.057, 0.096], [13.602, 6.826, 2.765], [12.205, 3.071, 13.73], [6.298, 2.168, 6.298], [4.008, 4.686, 9.582], [1.278, 10.894, 7.216], [9.166, 1.448, 3.162], [2.512, 8.255, 3.369], [13.157, 4.017, 9.855], [9.888, 10.025, 7.936], [4.567, 10.596, 1.29], [6.583, 2.191, 11.301]], "Te": [[0.216, 3.3, 7.477], [11.644, 1.193, 4.942], [6.783, 10.43, 11.215], [10.48, 4.096, 1.304], [8.864, 13.498, 12.697], [3.936, 5.766, 12.27], [1.844, 11.656, 10.255], [9.028, 8.559, 10.438], [11.177, 1.271, 9.374], [1.12, 14.363, 9.325], [12.776, 9.686, 0.793], [0.8, 0.281, 4.486], [2.898, 8.779, 10.594], [13.277, 0.661, 0.829], [12.141, 6.955, 8.666], [13.721, 13.175, 7.594], [4.456, 4.409, 6.17], [11.542, 11.492, 5.525], [0.75, 12.047, 1.607], [8.479, 1.238, 8.886], [5.155, 12.98, 10.624], [2.634, 3.445, 1.718], [6.278, 6.514, 6.26], [13.271, 4.051, 3.448], [6.224, 7.337, 8.875], [11.478, 7.0, 0.709], [10.553, 11.328, 13.984], [5.0, 3.484, 13.454], [9.733, 5.544, 8.516], [6.89, 1.422, 0.96], [10.523, 4.347, 6.162], [9.962, 12.814, 1.968], [11.118, 5.102, 11.922], [11.372, 9.311, 11.768], [7.516, 11.407, 7.256], [0.027, 9.58, 13.079]]}}, "structure_relaxed_by_dft": {"cubic_cell_side_angstrom": 14.69, "positions_angstrom": {"S": [[1.467, 6.728, 4.979], [5.641, 8.8, 0.036], [2.468, 8.111, 1.498], [10.019, 9.62, 2.589], [7.935, 6.7, 2.059], [7.999, 3.714, 4.019], [10.607, 12.029, 9.575], [0.013, 8.999, 7.869], [12.58, 8.074, 4.603], [8.115, 6.584, 13.262], [4.994, 1.663, 4.242], [14.326, 2.023, 11.023], [5.231, 0.662, 7.665], [6.531, 3.909, 9.934], [3.082, 2.656, 9.986], [3.626, 12.876, 5.776], [2.23, 0.013, 13.027], [0.668, 10.699, 4.637], [4.976, 6.785, 3.512], [8.045, 0.139, 5.093], [13.354, 12.759, 11.869], [6.558, 12.394, 0.7], [8.777, 3.299, 12.688], [8.855, 8.371, 5.588], [3.856, 11.64, 13.571], [14.014, 3.729, 14.412], [3.518, 8.834, 7.005], [3.743, 14.393, 1.655], [0.603, 5.334, 10.984], [6.166, 10.341, 3.671]], "Sb": [[1.719, 4.3, 4.428], [5.994, 3.311, 2.646], [1.663, 3.207, 11.923], [12.063, 0.138, 12.26], [8.036, 12.78, 10.212], [2.248, 12.405, 3.659], [13.232, 5.665, 6.321], [12.726, 10.673, 10.697], [4.232, 6.406, 1.205], [5.909, 13.904, 2.687], [4.962, 9.584, 8.981], [9.734, 14.058, 6.777], [1.519, 12.294, 12.924], [12.352, 13.674, 3.562], [4.522, 14.007, 13.893], [10.186, 7.37, 3.717], [3.036, 0.417, 6.571], [8.557, 10.567, 4.322], [0.705, 0.49, 1.16], [1.904, 7.48, 8.267], [14.135, 5.973, 13.309], [7.968, 4.662, 0.049], [8.114, 8.361, 0.322], [13.925, 7.103, 2.846], [11.742, 3.101, 13.698], [6.375, 2.313, 6.253], [4.238, 4.809, 9.775], [1.196, 11.046, 7.022], [9.355, 1.57, 3.426], [3.128, 8.321, 3.905], [13.333, 3.979, 9.83], [9.973, 10.24, 7.971], [4.955, 10.663, 1.468], [6.774, 2.257, 11.732]], "Te": [[0.111, 3.452, 7.403], [11.745, 1.131, 5.371], [6.973, 10.415, 11.555], [10.508, 4.163, 1.326], [9.425, 13.966, 12.978], [4.062, 5.616, 12.555], [3.15, 12.402, 9.897], [9.024, 8.741, 10.672], [11.655, 1.104, 9.529], [1.502, 14.376, 8.945], [13.279, 9.569, 0.411], [0.754, 0.124, 4.015], [2.995, 8.498, 10.775], [12.585, 0.832, 1.269], [12.169, 7.309, 8.849], [13.661, 12.781, 7.524], [4.455, 4.494, 6.538], [11.721, 11.499, 5.867], [0.388, 12.377, 0.952], [8.958, 1.239, 8.994], [5.31, 13.933, 10.786], [2.415, 4.168, 1.688], [6.485, 6.431, 6.336], [13.535, 4.322, 3.696], [6.639, 7.253, 8.939], [11.904, 7.06, 0.789], [10.348, 11.984, 14.654], [4.841, 3.139, 13.634], [10.081, 5.506, 8.844], [7.287, 1.202, 1.153], [10.576, 4.659, 6.214], [9.679, 13.172, 2.472], [11.6, 5.467, 12.123], [10.925, 9.554, 12.58], [7.525, 11.8, 7.502], [0.034, 9.257, 12.729]]}}, "run_times": ["melt and quench on a learned NEP in LAMMPS, and an anneal on PET-MAD-S 1.6, 6 runs (100 atoms): 903 to 1,024 s each on 4 vCPUs (AMD EPYC).", "r²SCAN+rVV10 relaxation in VASP, 6 runs (100 atoms): 1,187 to 2,370 s each on 16 vCPUs (AMD EPYC, Intel Xeon).", "r²SCAN response to a field in VASP, with no result: 3,949 s on 16 vCPUs (Intel Xeon).", "r²SCAN+rVV10 elastic constants in VASP, 6 runs (100 atoms): 1,019 to 1,588 s each on 16 vCPUs (AMD EPYC, Intel Xeon).", "HSE06 levels in VASP, 4 runs (100 atoms): 169 to 286 s each on 16 vCPUs (AMD EPYC).", "r²SCAN optical spectrum in VASP, 4 runs (100 atoms): 655 to 987 s each on 16 vCPUs (AMD EPYC).", "r²SCAN response to a field in VASP, 3 runs (100 atoms): 1,729 to 3,019 s each on 16 vCPUs (AMD EPYC, Intel Xeon).", "r²SCAN+rVV10 force constants in VASP, 3 runs (100 atoms): 792 to 1,407 s each on 16 vCPUs (AMD EPYC)."]}